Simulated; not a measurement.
{"formula": "BaAg3Si2", "space_group": "C2/m", "property": "relaxed structure and formation energy", "method": {"name": "r²SCAN", "program": "dft", "known_error": "On alloys and other crystals with few anions or none in our tests, it missed measured formation enthalpies by 0.05 eV per atom and volumes by 1.5% on average. Its competing phases and elements may have used any of our builds. Put on one zero, their energies agreed within 0.13 meV per atom in nine of ten, but about one magnetic run in fifty ended in another state."}, "notes": ["A learned potential took the relaxation's first steps, and DFT finished it. No distortion of lower symmetry was looked for, except any that an order of spins or orbitals brings, so the crystal may be unstable against one.", "The hull is built from a list of measured and predicted phases of these elements, in the same method. Most of those were relaxed by a learned potential and then loosely by DFT, which in a few left the potential's cell as it was.", "In our tests the cohesive energies of 22 transition metals missed by 0.4 eV per atom on average, and a compound carries its elements' errors in proportion.", "The states at the Fermi level are averaged over about 0.1 eV.", "A label such as Ag1 counts that element's sites, in the structure's order.", "The formation energy is relative to bcc Ba, fcc Ag and diamond Si.", "Our list of phases has no other structure of this formula, so none was compared."], "structure": {"cell": {"a": 16.373, "b": 4.378, "c": 7.824, "beta": 113.06}, "sites": [["Ba", "4i", 0.1571, 0, 0.0743], ["Ag", "4i", 0.0354, 0, 0.3537], ["Ag", "4i", 0.3191, 0, 0.5627], ["Ag", "4i", 0.4065, 0, 0.3202], ["Si", "4i", 0.1805, 0, 0.6471], ["Si", "4i", 0.4838, 0, 0.8412]], "relaxed_in": "r²SCAN", "before_relaxation": {"source": "a calculated one from the Alexandria database", "space_group": "C2/m", "cell": {"a": 16.487, "b": 4.407, "c": 7.883, "beta": 113.36}, "sites": [["Ba", "4i", 0.1572, 0, 0.0747], ["Ag", "4i", 0.0353, 0, 0.3535], ["Ag", "4i", 0.3192, 0, 0.5632], ["Ag", "4i", 0.4051, 0, 0.316], ["Si", "4i", 0.1805, 0, 0.6509], ["Si", "4i", 0.4836, 0, 0.8414]]}}, "values": {"formation_energy_eV_per_atom": -0.167, "energy_above_hull_meV_per_atom": 92, "cohesive_energy_eV_per_atom": 3.5, "band_gap_eV": 0.0, "states_at_fermi_level_per_eV_per_atom": 0.48, "unenhanced_sommerfeld_coefficient_mJ_per_K2_per_mol_of_atoms": 1.14, "density_g_per_cm3": 6.66, "volume_Å3_per_atom": 21.5, "magnetic_order": "none", "dimensions_of_bonding": 3, "is_polar": false, "nearest_neighbours_Å": {"Si–Si": 2.33, "Ag–Si": 2.57, "Ba–Si": 3.43}, "neighbours": {"Ba": "7 Si at 3.43 to 3.51 Å, 8 Ag at 3.49 to 3.77 Å and 4 Ba (2 at 4.26 and 2 at 4.38 Å) [1 more Si at 4.35 Å]", "Ag1": "3 Si (1 at 2.58 and 2 at 2.62 Å), 7 Ag at 2.94 to 3.21 Å and 2 Ba at 3.49 and 3.59 Å [1 more Si at 3.53 Å]", "Ag2": "4 Si (1 at 2.60, 1 at 2.72 and 2 at 2.74 Å), 5 Ag (1 at 2.79, 2 at 3.02 and 2 at 3.11 Å) and 3 Ba (2 at 3.49 and 1 at 3.70 Å)", "Ag3": "3 Si (1 at 2.57 and 2 at 2.68 Å), 6 Ag at 2.79 to 3.25 Å and 3 Ba (2 at 3.59 and 1 at 3.77 Å) [1 more Si at 3.77 Å]", "Si1": "6 Ag at 2.58 to 2.74 Å and 3 Ba (2 at 3.47 and 1 at 3.51 Å)", "Si2": "1 Si at 2.33 Å, 4 Ag (1 at 2.57, 2 at 2.62 and 1 at 2.72 Å) and 4 Ba (2 at 3.43 and 2 at 3.48 Å)"}, "lowest_mixture_of_other_formulas": [{"formula": "Ba2AgSi3", "space_group": "Fddd", "share_of_atoms": 0.5, "formation_energy_eV_per_atom": -0.518, "structure_is_from": "the Materials Project"}, {"formula": "Ag", "share_of_atoms": 0.417}, {"formula": "Si", "share_of_atoms": 0.083}], "energy_above_that_mixture_meV_per_atom": 92}, "notes_on_the_results": {"notes": ["No lower state came from starting with parallel or opposed spins."]}, "run_times": {"relaxation_and_ground_state": ["The learned potential PET-MAD, first guess at the structure, which DFT may not use (12 atoms): 15 s on 4 vCPUs (AMD EPYC).", "r²SCAN single point, 3 runs (12 atoms): from 15 s (135 k-points, light settings) to 21 s (48 k-points, spin-polarised) on 4 vCPUs (AMD EPYC), summing to 51 s.", "r²SCAN single point, 9 runs: from 7 s (12 atoms, 135 k-points, spin-polarised, light settings) to 27 s (24 atoms, 64 k-points, spin-polarised, light settings) on 16 vCPUs (AMD EPYC), summing to 2.4 min.", "r²SCAN relaxation (12 atoms, 160 k-points, 6 steps): 17 s on 16 vCPUs (AMD EPYC).", "r²SCAN single point with band energies (12 atoms, 200 k-points, bands at 282 k-points): 15 s on 16 vCPUs (AMD EPYC).", "Together these used 52 vCPU-minutes."]}}